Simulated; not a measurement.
{"formula": "CsSmGeS4", "space_group": "P2_12_12_1", "property": "orbital make-up of the electronic states", "method": {"name": "r²SCAN+rVV10, with Löwdin's projections of the states", "program": "our DFT code", "known_error": "In our tests on 61 crystals, our DFT code and VASP agreed within 0.05 eV on a centre and 1 point on a share nine times in ten, but another choice of orbitals often changes a share by 10 to 60% of itself, and typically moves a centre by 0.1 eV, or by 0.3 for an early metal's d and 0.7 for a metal's p."}, "notes": ["Our DFT code projects the states on free atoms' orbitals, made orthogonal by Löwdin's method, and our own script averages over energy, so counts and shares are approximate.", "A shell's centre is the mean energy of the middle 80% of its filled states, over all its element's atoms, and its marks are the means around their 10% and 90% points. Its count includes its share of the bonds, so a formally empty shell has one too.", "Energies are from the valence-band top, and states are counted down to −17 eV. A shell may have gaps between its marks, so its centre is a mean and needn't be a level. Weight in a distant band can pull a mark far out, and the centre too.", "The shares of the highest filled and the lowest empty state are means over any states that are degenerate with them. Those within 0.3 eV can differ, since a flatter band nearby can outweigh that state.", "The rest of the states lies in shells that aren't named, such as most elements' outer s, or in no orbital, as between the atoms. Most metals' empty p shells aren't projected on, so their neighbours' counts and shares take in part of that weight.", "The empty d shell of Cs isn't projected on, so the other atoms' shares take in part of that weight.", "The d shell of Sm is wide enough to take in part of the neighbours' states, so its weight in the filled states can be too high.", "These states are calculated without spin–orbit coupling, which would split Cs 5p.", "The remaining notes are on the crystal's structure and ground state.", "Sm is calculated as trivalent, with its 4f electrons held in the core, so their moment and levels are left out. Its PAW file is pslibrary's, regenerated with an added f projector that was set by agreement with VASP.", "Sm's empty 4f level may really lie below the conduction band, and narrow the gap.", "The gap in r²SCAN+rVV10 is usually too narrow, unless a real 4f level lies inside it."], "values": {"filled_shells": {"Cs 5p": {"electrons_per_atom": 6.0, "centre_eV": -7.37, "lower_mark_eV": -7.5, "upper_mark_eV": -6.9}, "Sm 5d": {"electrons_per_atom": 1.7, "centre_eV": null, "lower_mark_eV": null, "upper_mark_eV": -0.8}, "Ge 4s": {"electrons_per_atom": 1.1, "centre_eV": -9.71, "lower_mark_eV": -13.6, "upper_mark_eV": -6.3}, "Ge 4p": {"electrons_per_atom": 2.2, "centre_eV": null, "lower_mark_eV": null, "upper_mark_eV": -2.6}, "S 3p": {"electrons_per_atom": 4.7, "centre_eV": -1.68, "lower_mark_eV": -4.2, "upper_mark_eV": -0.4}}, "shares_within_0.3_eV_of_the_valence_band_top_percent": {"S 3p": 95, "Sm 5d": 2, "the rest": 3}, "shares_within_0.3_eV_of_the_conduction_band_bottom_percent": {"Sm 5d": 45, "S 3p": 23, "Ge 4s": 22, "Ge 4p": 1, "the rest": 9}, "shares_of_the_highest_filled_state_percent": {"S 3p": 93, "Sm 5d": 4, "the rest": 2}, "shares_of_the_lowest_empty_state_percent": {"Sm 5d": 47, "S 3p": 23, "Ge 4s": 19, "Ge 4p": 2, "the rest": 9}}, "structure": {"cell": {"a": 6.478, "b": 6.766, "c": 17.681}, "sites": [["Cs", "4a", 0.0069, 0.0087, 0.0314], ["Sm", "4a", 0.2067, 0.0168, 0.7729], ["Ge", "4a", 0.2094, 0.5175, 0.1647], ["S", "4a", 0.0596, 0.0144, 0.4095], ["S", "4a", 0.0613, 0.2443, 0.6447], ["S", "4a", 0.0995, 0.7527, 0.6525], ["S", "4a", 0.106, 0.5763, 0.2818]], "relaxed_in": "r²SCAN+rVV10", "starting_structure": "a calculated one from the Materials Project"}, "ground_state": {"method": "r²SCAN+rVV10", "program": "our DFT code", "energy_above_hull_meV_per_atom": 0, "magnetic_order_without_4f_moments": "none"}, "notes_on_the_results": {"notes": ["Part of Sm 5d lies far down, among the s bands, which pull its lower mark down to −11.3 eV, and can pull its centre too, which comes out at −2.98 eV, so neither is given as a value.", "Part of Ge 4p lies far down, among the s bands, which pull its lower mark down to −11.8 eV, and can pull its centre too, which comes out at −6.02 eV, so neither is given as a value.", "The highest energy at which Cs 5p holds most of the states is −7.18 eV, and the next band begins 0.30 eV above that."]}, "run_times": {"this_property": ["Our DFT code, r²SCAN+rVV10 single point with density of states (28 atoms, 48 k-points, 288-point k-mesh for the density of states): 3.8 min on 16 vCPUs (AMD EPYC)."]}}